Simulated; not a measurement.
{"formula": "Y3Si5ON9", "space_group": "Pbcm", "property": "orbital make-up of the electronic states", "method": {"name": "r²SCAN, with Löwdin's projections of the states", "program": "our DFT code", "known_error": "In our tests on 61 crystals, our DFT code and VASP agreed within 0.05 eV on a centre and 1 point on a share nine times in ten, but another choice of orbitals often changes a share by 10 to 60% of itself, and typically moves a centre by 0.1 eV, or by 0.3 for an early metal's d and 0.7 for a metal's p."}, "notes": ["Our DFT code projects the states on free atoms' orbitals, made orthogonal by Löwdin's method, and our own script averages over energy, so counts and shares are approximate.", "A shell's centre is the mean energy of the middle 80% of its filled states, over all its element's atoms, and its marks are the means around their 10% and 90% points. Its count includes its share of the bonds, so a formally empty shell has one too.", "What a shell has below the lowest energy that is counted, as in the 2s bands of N, O and F, is left out, so its count can be short.", "Energies are from the valence-band top, and states are counted down to −12 eV. A shell may have gaps between its marks, so its centre is a mean and needn't be a level. Weight in a distant band can pull a mark far out, and the centre too.", "The shares of the highest filled and the lowest empty state are means over any states that are degenerate with them. Those within 0.3 eV can differ, since a flatter band nearby can outweigh that state.", "The rest of the states lies in shells that aren't named, such as most elements' outer s, or in no orbital, as between the atoms. Most metals' empty p shells aren't projected on, so their neighbours' counts and shares take in part of that weight.", "The d shell of Y is wide enough to take in part of the neighbours' states, so its weight in the filled states can be too high.", "The remaining notes are on the crystal's structure and ground state.", "The gap in r²SCAN is typically 20 to 30% too narrow, by our tests."], "values": {"filled_shells": {"Y 4d": {"electrons_per_atom": 1.3, "centre_eV": -2.97, "lower_mark_eV": -6.0, "upper_mark_eV": -1.1}, "Si 3p": {"electrons_per_atom": 1.1, "centre_eV": -5.01, "lower_mark_eV": -7.3, "upper_mark_eV": -2.7}, "O 2p": {"electrons_per_atom": 5.0, "centre_eV": -4.35, "lower_mark_eV": -6.3, "upper_mark_eV": -2.3}, "N 2p": {"electrons_per_atom": 4.5, "centre_eV": -3.11, "lower_mark_eV": -6.8, "upper_mark_eV": -1.0}}, "shares_within_0.3_eV_of_the_valence_band_top_percent": {"N 2p": 91, "Y 4d": 4, "Si 3p": 1, "the rest": 4}, "shares_within_0.3_eV_of_the_conduction_band_bottom_percent": {"Y 4d": 75, "N 2p": 6, "Si 3p": 6, "O 2p": 1, "the rest": 11}, "shares_of_the_highest_filled_state_percent": {"N 2p": 94, "Y 4d": 2, "Si 3p": 1, "the rest": 3}, "shares_of_the_lowest_empty_state_percent": {"Y 4d": 77, "N 2p": 6, "Si 3p": 6, "O 2p": 1, "the rest": 10}}, "structure": {"cell": {"a": 4.974, "b": 16.15, "c": 10.664}, "sites": [["Y", "4d", 0.2961, 0.204, 0.25], ["Y", "8e", 0.3375, 0.0999, 0.5713], ["Si", "4c", 0.8176, 0.25, 0], ["Si", "4d", 0.2511, 0.83, 0.25], ["Si", "4d", 0.3901, 0.027, 0.25], ["Si", "8e", 0.1042, 0.5762, 0.1037], ["O", "4d", 0.0818, 0.3329, 0.25], ["N", "4a", 0, 0, 0], ["N", "4d", 0.0588, 0.0629, 0.25], ["N", "4d", 0.404, 0.9242, 0.25], ["N", "8e", 0.0231, 0.1706, 0.056], ["N", "8e", 0.3895, 0.7176, 0.621], ["N", "8e", 0.4471, 0.5676, 0.1203]], "relaxed_in": "r²SCAN", "starting_structure": "a measured one from the Crystallography Open Database"}, "ground_state": {"method": "r²SCAN", "program": "our DFT code", "energy_above_hull_meV_per_atom": 0, "magnetic_order": "none"}, "run_times": {"this_property": ["Our DFT code, r²SCAN single point with density of states (72 atoms, 45 k-points, 264-point k-mesh for the density of states): 4.5 min on 16 vCPUs (AMD EPYC)."]}}